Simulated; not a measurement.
{"formula": "BaGe4O9", "space_group": "P321", "property": "band gap", "method": {"name": "HSE06, without phonons or spin–orbit coupling, but for the values that name the coupling", "program": "dft"}, "structure": {"cell": {"a": 11.649, "c": 4.755}, "sites": [["Ba", "3e", 0.332, 0, 0], ["Ge", "1a", 0, 0, 0], ["Ge", "2d", "1/3", "2/3", 0.1011], ["Ge", "3f", 0.821, 0, 0.5], ["Ge", "6g", 0.1498, 0.6625, 0.5916], ["O", "3f", 0.5179, 0, 0.5], ["O", "6g", 0.0636, 0.1519, 0.2352], ["O", "6g", 0.1115, 0.7868, 0.6916], ["O", "6g", 0.182, 0.5885, 0.8753], ["O", "6g", 0.2501, 0.5137, 0.3256]], "relaxed_in": "r²SCAN", "starting_structure": "a calculated one from the Materials Project"}, "values": {"band_gap_eV": 5.2, "gap_type": "direct", "valence_top_at": "Γ", "conduction_bottom_at": "Γ", "least_direct_gap_eV": 5.2, "band_gap_with_spin_orbit_eV": 5.2}, "ground_state": {"method": "r²SCAN", "program": "dft", "energy_above_hull_meV_per_atom": 0, "band_gap_eV": 4.04, "magnetic_order": "none"}, "notes_on_the_results": {"notes": ["Spin–orbit coupling doesn't change the gap in r²SCAN on this structure, and so is taken not to change HSE06's.", "The remaining notes are on the crystal's structure and ground state.", "The crystal's relaxation began in space group P3 with 42 atoms in the primitive cell, and ended within 0.03 Å of the higher symmetry of space group P321."], "on_the_method": {"known_error": "In our tests on crystals other than halides to which it gave 4 to 6 eV, HSE06 missed 14 measured band gaps by 0.4 eV on average, nearly always too narrow, and 28 edges of absorption by as much, either way."}}, "run_times": {"this_property": ["HSE06 single point with band energies (42 atoms, 16 k-points, bands at 2 k-points): 2.1 min on 16 vCPUs (AMD EPYC).", "r²SCAN+SOC single point with band energies (42 atoms, 20 k-points, with a search for the band edges over many further k-points): 2.2 min on 16 vCPUs (AMD EPYC).", "Together these used 69 vCPU-minutes.", "Of these, the runs added for a study of the band edges with spin–orbit coupling (methods run: r²SCAN+SOC) used 35 vCPU-minutes.", "A calculation may also rest on runs that weren't added for it."]}}